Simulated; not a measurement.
{"title": "Cl* + H* → HCl(g), at neighbouring atoms of two dimers in one row (Si–Cl and Si–H) on otherwise H-covered Si₀.₂₅Ge₀.₇₅(001)-2×1", "sort": "recombinative desorption", "process": "epitaxy on Si₀.₂₅Ge₀.₇₅ from the vapour, or its doping, pretreatment or contamination", "equation": "Cl* + H* → HCl(g)", "surface": "H-covered Si₀.₂₅Ge₀.₇₅(001)-2×1: rows of dimers, eight to a cell. Each dangling bond bears H, except at the reacting site. The site is neighbouring atoms of two dimers in one row (Si and Si), of which the first bears Cl and the second H. In the equation, * marks a group on the surface.", "series": [{"series": "recombinative desorption, as the crystal changes (reaction: Cl* + H* → HCl(g); face: (001)-2×1; cover of the other sites: H; site: neighbouring atoms of two dimers in one row)", "what_changes": "the crystal", "here": "Si₀.₂₅Ge₀.₇₅, at neighbouring atoms of two dimers in one row (Si–Cl and Si–H)"}, {"series": "recombinative desorption, as the reaction changes (crystal: Si₀.₂₅Ge₀.₇₅; face: (001)-2×1; cover of the other sites: H; site: neighbouring atoms of two dimers in one row)", "what_changes": "the reaction", "here": "Cl* + H* → HCl(g), at neighbouring atoms of two dimers in one row (Si–Cl and Si–H)"}, {"series": "recombinative desorption, as the site changes (reaction: Cl* + H* → HCl(g); crystal: Si₀.₂₅Ge₀.₇₅; face: (001)-2×1; cover of the other sites: H)", "what_changes": "the site", "here": "at neighbouring atoms of two dimers in one row (Si–Cl and Si–H)"}, {"series": "recombinative desorption, as the cover of the other sites changes (reaction: Cl* + H* → HCl(g); crystal: Si₀.₂₅Ge₀.₇₅; face: (001)-2×1; at neighbouring atoms of two dimers in one row (Si–Cl and Si–H))", "what_changes": "the cover of the other sites", "here": "H"}, {"series": "recombinative desorption, as the strain changes (reaction: Cl* + H* → HCl(g); crystal: Si₀.₂₅Ge₀.₇₅; face: (001)-2×1; cover of the other sites: H; at neighbouring atoms of two dimers in one row (Si–Cl and Si–H))", "what_changes": "the strain", "here": "none"}], "method": {"slab": "The slab has 7 atomic layers, and was built at the weighted mean of the r²SCAN+rVV10 lattice constants of Si and Ge. Its atoms are in one fixed random arrangement, apart from the site's, and other arrangements would give other values. Its lowest two layers are held, as is the underside's ending of H. The top's reconstruction and cover were chosen, and weren't tested against others. For this record DFT relaxed all but the 64 held atoms of the slab's 160 (Ge₈₄Si₂₈H₄₇Cl), in a periodic cell of 15.84 by 15.84 Å at 90° (2.51 nm²) that is 25 Å high.", "dft": "Plane-wave PAW DFT in our DFT code, with a cutoff of 510 eV (around which the plane waves fade out), the single k-point (0.25, 0.25), Gaussian smearing of 0.02 eV and a dipole correction. Each gas is one molecule in a box, at the same cutoff. Structures were converged on r²SCAN+rVV10's own forces, to 0.03 eV/Å unless a doubt says otherwise, by our optimiser, in which a learned potential only chooses the next point. Each energy is then a single point with a search for lower electronic states, magnetic ones included. The values in HSE06-D3(BJ), rev-vdW-DF2 and RPBE are such single points on r²SCAN+rVV10's structures, and not those methods' own minima or saddles. RPBE has no dispersion term, so can put a state that dispersion binds, as it does a large adsorbed molecule, far too high.", "search": "Paths were searched with the potential PET-MAD (PET-MAD-S 1.6, learned from r²SCAN without spin), with D3(BJ) added. From 1 choice of reacting atoms it relaxed 283 poses with the bonds half made, tried to climb from 1 of them to saddles, and drove the bonds from 30 other starts, and found 31 paths, repeats included. 2 of the lowest paths were then tried in DFT. The record gives one that runs downhill from the gas if there is one, and otherwise the lowest, preferring those without side reactions. Each saddle has a negative curvature in DFT, and was followed down on both sides. A lower path, or another reaction altogether, may exist.", "zero_point_terms": "They are harmonic, from the vibrations of 11 atoms at and around the reacting bonds, with all the others held. Each is for r²SCAN+rVV10's own states, and needn't suit a method whose value is between others."}, "known_errors": ["This sort of step missed our check against measurements. Against 6 measured barriers to the desorption of H₂ from Si, Ge and diamond, and of HCl and HBr from Ge, with zero-point terms added and the lowest of our mechanisms for each, r²SCAN+rVV10 was off by 0.33 eV on average (15% of their mean size), and too high in 4. On the same structures the error was 0.34 eV (15%) in HSE06-D3(BJ), 0.43 eV (19%) in rev-vdW-DF2, 0.49 eV (21%) in RPBE. Of 8 differences over 0.3 eV between those cases, r²SCAN+rVV10 had the right sign in 8, and was off by 0.63 eV (39%) on average. Most of the references rest on desorption peaks with an assumed prefactor, and are uncertain by about 15%. The largest misses, on diamond, are each for one mechanism. ", "In 94 random steps of this kind, a second search with two to four times the tries found a path more than 0.1 eV lower, or one with no barrier, in 6, where barriers averaged 1.0 eV. Six slower ones hadn't ended, and neither search can find a mechanism that wasn't among its routes.", "On our structures, mostly of non-metals, VASP's single points repeated 133 of r²SCAN+rVV10's barriers to 0.008 eV on average (1% of their mean size), and 159 reaction energies to 0.012 eV (1%). A finer k-mesh moved such values by under 0.01 eV on average (under 1%), and by 0.17 eV at most.", "Energies are electronic ones, extrapolated to no smearing, with no zero-point, thermal or entropy terms and no spin–orbit coupling. They hold for this slab and coverage, and the slab's size wasn't varied for this case."], "doubts": ["Some of these results are doubtful; see the notes after them."], "reacting_bonds": {"site_and_mechanism": "the two groups join and leave", "bonds_to_form": ["Cl160–H159"], "bonds_to_break": ["Si15–H159"], "bonds_free_to_break_or_stay": ["Si11–Cl160"]}, "outcome": "One saddle was found on the path. The path's largest rise is from the surface before the step to the products apart.", "values": [{"quantity": "barrier", "definition": "The energy of the saddle less that of the surface before the step.", "eV": {"r²SCAN+rVV10": 3.03, "HSE06-D3(BJ)": 3.01, "rev-vdW-DF2": 2.75, "RPBE": 2.72}, "agreement": "The slab's 3 methods with dispersion span 0.28 eV, or 9% of r²SCAN+rVV10's value.", "zero_point_term_to_add_eV": {"r²SCAN+rVV10": -0.08}}, {"quantity": "reverse barrier", "definition": "The energy of the saddle less that of the path's end.", "eV": {"r²SCAN+rVV10": 0.06, "HSE06-D3(BJ)": 0.08, "rev-vdW-DF2": -0.1, "RPBE": -0.03}, "agreement": "The slab's 3 methods with dispersion disagree on the sign, and span 0.18 eV.", "zero_point_term_to_add_eV": {"r²SCAN+rVV10": -0.02}}, {"quantity": "largest rise", "definition": "Each method's own largest rise from one state to a later one, between the reactants and the products, among the states that it calculated. In r²SCAN+rVV10 it's from the surface before the step to the products apart.", "eV": {"r²SCAN+rVV10": 3.19, "HSE06-D3(BJ)": 3.19, "rev-vdW-DF2": 3.09, "RPBE": 2.77}, "agreement": "The slab's 3 methods with dispersion span 0.10 eV, or 3% of r²SCAN+rVV10's value.", "zero_point_term_to_add_eV": {"r²SCAN+rVV10": -0.08}}, {"quantity": "reaction energy", "definition": "The energy of the products apart less that of the surface before the step. It's negative where the step releases energy. The surface after is the lowest of 3 relaxed forms.", "eV": {"r²SCAN+rVV10": 3.19, "HSE06-D3(BJ)": 3.19, "rev-vdW-DF2": 3.09, "RPBE": 2.77}, "agreement": "The slab's 3 methods with dispersion agree on the sign, and span 0.10 eV, or 3% of r²SCAN+rVV10's value. RPBE, without dispersion, has the same sign as r²SCAN+rVV10.", "zero_point_term_to_add_eV": {"r²SCAN+rVV10": -0.08}}, {"quantity": "reaction energy before anything leaves", "definition": "The energy of the path's end less that of the surface before the step.", "eV": {"r²SCAN+rVV10": 2.97, "HSE06-D3(BJ)": 2.93, "rev-vdW-DF2": 2.85, "RPBE": 2.75}, "agreement": "The slab's 3 methods with dispersion agree on the sign, and span 0.12 eV, or 4% of r²SCAN+rVV10's value. RPBE, without dispersion, has the same sign as r²SCAN+rVV10.", "zero_point_term_to_add_eV": {"r²SCAN+rVV10": -0.06}}, {"quantity": "desorption energy of what leaves", "definition": "The energy of the products apart less that of the path's end. It includes the surface's relaxation afterwards, and no barrier to it was searched for.", "eV": {"r²SCAN+rVV10": 0.22, "HSE06-D3(BJ)": 0.25, "rev-vdW-DF2": 0.24, "RPBE": 0.01}, "agreement": "The slab's 3 methods with dispersion agree on the sign, and span 0.03 eV, or 14% of r²SCAN+rVV10's value.", "zero_point_term_to_add_eV": {"r²SCAN+rVV10": -0.02}}], "rate_constants": {"about": "log₁₀ of rates in s⁻¹ over one saddle at one site, by harmonic transition-state theory. Each takes its method's energies, and r²SCAN+rVV10's quantum vibrations of the atoms that the zero-point terms cover, with those under 50 cm⁻¹ raised to that. The spread is that of the methods with dispersion. It isn't the whole error, since tunnelling, other paths, anharmonic motion and the other atoms' entropy are left out. None is given where a barrier is too low for the theory, or from a molecule that the method binds by under 3kT. They haven't been checked against measurements, and aren't rates of growth or etching.", "tables": [{"of": "From the surface before the step over the saddle. The products lie above this saddle, so the whole step can be far slower.", "rates": [{"celsius": 300, "log10_per_second": {"r²SCAN+rVV10": -12.3, "HSE06-D3(BJ)": -12.1, "rev-vdW-DF2": -9.8, "RPBE": -9.6}, "spread_in_decades": 2.5}, {"celsius": 400, "log10_per_second": {"r²SCAN+rVV10": -8.3, "HSE06-D3(BJ)": -8.2, "rev-vdW-DF2": -6.3, "RPBE": -6.1}, "spread_in_decades": 2.0}, {"celsius": 500, "log10_per_second": {"r²SCAN+rVV10": -5.4, "HSE06-D3(BJ)": -5.3, "rev-vdW-DF2": -3.7, "RPBE": -3.5}, "spread_in_decades": 1.7}]}, {"of": "Backwards from the path's end over the saddle. The molecule can desorb instead, so this doesn't rank gases by how readily they react.", "rates": [{"celsius": 300, "log10_per_second": {"r²SCAN+rVV10": 12.0, "HSE06-D3(BJ)": 11.9, "rev-vdW-DF2": null, "RPBE": null}}, {"celsius": 400, "log10_per_second": {"r²SCAN+rVV10": 12.1, "HSE06-D3(BJ)": 11.9, "rev-vdW-DF2": null, "RPBE": null}}, {"celsius": 500, "log10_per_second": {"r²SCAN+rVV10": 12.1, "HSE06-D3(BJ)": 12.0, "rev-vdW-DF2": null, "RPBE": null}}]}]}, "states": {"about": "All of these are r²SCAN+rVV10's, unless a key names another method. An atom's number is its place in the cell, and a bonded neighbour is any atom within about 1.3 times the sum of the covalent radii, which at a saddle can be a mere contact. Energies count from the surface before the step, with any arriving gas far away. An imaginary wavenumber is from DFT's curvature along a direction that the optimiser's model gave, so its size is a lower limit. Stiff vibrations are the harmonic ones above 1300 cm⁻¹, of the atoms around the reacting bonds alone. Bader's charges are left out where their basins were doubtful, and on a slab with covalent bonds between like atoms, where their signs can mislead. Löwdin's are on another scale, and are too positive by the electrons that their orbitals miss, as their mean shows. Atoms' moments are Hirshfeld's. A slab's gap and edges are those of the whole thin slab at its k-points, surface states and underside included, so they aren't the material's own. Those points omit Γ, so they can overstate even the slab's gap, and serve only to compare states. Where a molecule has no bound empty level, its LUMO is a state of its box. The dipole is the whole cell's, and is positive where its positive end is on top.", "in_order": [{"state": "the surface before the step", "is": "a minimum", "energy_eV": 0.0, "lengths_Å": {"Cl160–H159": 3.96, "Si15–H159": 1.49, "Si11–Cl160": 2.08}, "stiff_vibrations_per_cm": [2059, 2063, 2166], "bonded_neighbours_Å": {"Si11": "Cl160 2.08, Ge23 2.40, Ge27 2.41, Ge12 2.45", "Si15": "H159 1.49, Si31 2.36, Ge27 2.41, Ge16 2.44", "H159": "Si15 1.49", "Cl160": "Si11 2.08"}, "loewdin_charges_e": {"Si11": 0.43, "Si15": 0.2, "H159": -0.04, "Cl160": -0.24, "mean of all atoms": 0.03}, "gap_eV": {"r²SCAN+rVV10": 1.86, "HSE06-D3(BJ)": 2.26}, "band_edges_from_the_vacuum_eV": {"r²SCAN+rVV10": {"highest_filled": -5.23, "lowest_empty": -3.37}, "HSE06-D3(BJ)": {"highest_filled": -5.43, "lowest_empty": -3.17}}, "dipole_e_Å": 0.08}, {"state": "the path's start", "is": "a minimum", "energy_eV": 0.0, "lengths_Å": {"Cl160–H159": 3.94, "Si15–H159": 1.49, "Si11–Cl160": 2.08}}, {"state": "the saddle", "is": "a saddle", "energy_eV": 3.03, "lengths_Å": {"Cl160–H159": 1.35, "Si15–H159": 2.2, "Si11–Cl160": 3.45}, "angles_deg": {"Si15–H159–Cl160": 162, "Si11–Cl160–H159": 79}, "imaginary_wavenumber_per_cm": 125, "stiff_vibrations_per_cm": [1877, 2055, 2069], "bonded_neighbours_Å": {"Si11": "Ge27 2.37, Ge23 2.39, Ge12 2.44", "Si15": "Si31 2.37, Ge27 2.41, Ge16 2.46", "H159": "Cl160 1.35", "Cl160": "H159 1.35"}, "loewdin_charges_e": {"Si11": 0.19, "Si15": -0.05, "H159": 0.2, "Cl160": -0.23, "mean of all atoms": 0.03}, "moments_muB": {"cell": 0.0, "Si11": 0.36, "Si15": -0.25}, "gap_eV": {"r²SCAN+rVV10": 0.46, "HSE06-D3(BJ)": 0.66}, "dipole_e_Å": -0.1}, {"state": "the path's end", "is": "a minimum", "energy_eV": 2.97, "lengths_Å": {"Cl160–H159": 1.32, "Si15–H159": 2.32, "Si11–Cl160": 3.75}, "stiff_vibrations_per_cm": [2063, 2066, 2365], "bonded_neighbours_Å": {"Si11": "Ge23 2.40, Ge27 2.40, Ge12 2.44", "Si15": "Si31 2.35, Ge27 2.40, Ge16 2.44", "H159": "Cl160 1.32", "Cl160": "H159 1.32"}, "loewdin_charges_e": {"Si11": 0.12, "Si15": 0.04, "H159": 0.21, "Cl160": -0.21, "mean of all atoms": 0.03}, "moments_muB": {"cell": 0.0, "Si11": 0.56, "Si15": -0.47}, "gap_eV": {"r²SCAN+rVV10": 0.9, "HSE06-D3(BJ)": 1.19}, "dipole_e_Å": -0.06}, {"state": "the surface after the step", "is": "a minimum", "stiff_vibrations_per_cm": [2054, 2058], "bonded_neighbours_Å": {"Si11": "Ge23 2.40, Ge27 2.41, Ge12 2.45", "Si15": "Si31 2.35, Ge27 2.40, Ge16 2.44"}, "loewdin_charges_e": {"Si11": 0.09, "Si15": 0.07, "mean of all atoms": 0.03}, "moments_muB": {"cell": 0.0, "Si15": -0.59, "Si11": 0.58}, "gap_eV": {"r²SCAN+rVV10": 1.19, "HSE06-D3(BJ)": 1.49}, "band_edges_from_the_vacuum_eV": {"r²SCAN+rVV10": {"highest_filled": -5.06, "lowest_empty": -3.87}, "HSE06-D3(BJ)": {"highest_filled": -5.22, "lowest_empty": -3.73}}, "dipole_e_Å": 0.17}, {"state": "the leaving gas", "is": "a molecule of HCl", "lengths_Å": {"Cl160–H159": 1.28}, "stiff_vibrations_per_cm": [2971], "bonded_neighbours_Å": {"H159": "Cl160 1.28", "Cl160": "H159 1.28"}, "loewdin_charges_e": {"H159": 0.28, "Cl160": -0.19, "mean of all atoms": 0.05}, "homo_lumo_gap_eV": {"r²SCAN+rVV10": 7.77, "HSE06-D3(BJ)": 8.29}}]}, "structures": {"about": "Positions in Å of the reacting groups and the atoms that hold them, with the vacuum along +z. The slab is periodic in its plane, so two bonded atoms may be printed a cell apart. The minima and saddles are r²SCAN+rVV10's.", "the path's start": "Si11 8.69 7.96 15.23; Ge12 11.13 7.95 15.29; Si15 8.66 11.93 15.20; Ge16 11.11 11.91 15.23; Ge23 8.05 5.96 14.07; Ge27 8.07 9.93 13.99; Si31 8.08 13.85 13.96; H159 8.12 11.93 16.59; Cl160 7.93 8.04 17.18", "the saddle": "Si11 8.73 7.99 15.07; Ge12 11.15 7.96 15.27; Si15 8.62 11.93 15.29; Ge16 11.07 11.93 15.24; Ge23 8.03 5.94 14.06; Ge27 8.04 9.99 13.99; Si31 8.08 13.83 13.98; H159 8.27 10.74 17.11; Cl160 8.29 9.74 18.01", "the path's end": "Si11 8.68 7.95 15.24; Ge12 11.13 7.94 15.30; Si15 8.69 11.93 15.12; Ge16 11.13 11.92 15.22; Ge23 8.05 5.96 14.07; Ge27 8.05 9.91 14.01; Si31 8.07 13.87 13.95; H159 8.51 10.98 17.23; Cl160 8.68 10.18 18.26"}, "notes_on_the_results": {"doubts": ["Another proposed path, which might be lower, came to nothing in DFT. The path has a hump, at which no saddle was found."]}, "run_times": ["relaxations with the learned potential PET-MAD and D3(BJ) (160 atoms): 38 s on 8 vCPUs (AMD EPYC).", "search for the step's paths with the learned potential PET-MAD and D3(BJ), 2 runs (160 atoms): 2,310 to 4,822 s each on 16 vCPUs (AMD EPYC).", "r²SCAN+rVV10 relaxation in our DFT code, with the learned potential PET-MAD choosing the steps, 5 runs (158 to 160 atoms): 145 to 853 s each on 16 vCPUs (AMD EPYC, Intel Xeon).", "r²SCAN+rVV10 single point in our DFT code, with a search for lower electronic states, 9 runs (158 to 160 atoms): 280 to 1,391 s each on 16 vCPUs (AMD EPYC, Intel Xeon, Intel Xeon 6975P-C).", "r²SCAN+rVV10 search for saddles and their ends in our DFT code, with the learned potential PET-MAD choosing the steps, 2 runs (160 atoms): 33,998 to 54,277 s each on 16 vCPUs (AMD EPYC, Intel Xeon).", "search for the lowest product with the learned potential PET-MAD and D3(BJ) (160 atoms): 176 s on 16 vCPUs (AMD EPYC).", "r²SCAN+rVV10 relaxation of a molecule in our DFT code, with the learned potential PET-MAD choosing the steps, 2 runs (2 atoms): 22 to 29 s each on 8 vCPUs (AMD EPYC, Intel Xeon).", "r²SCAN+rVV10 single point of a molecule in our DFT code, with a search for lower electronic states, 2 runs (2 atoms): 20 to 44 s each on 8 vCPUs (AMD EPYC, Intel Xeon).", "rev-vdW-DF2 single point of a molecule in our DFT code, with a search for lower electronic states, 2 runs (2 atoms): 12 to 21 s each on 8 vCPUs (AMD EPYC, AMD EPYC 9755).", "RPBE single point of a molecule in our DFT code, with a search for lower electronic states, 2 runs (2 atoms): 8 to 13 s each on 8 vCPUs (AMD EPYC, Intel Xeon).", "HSE06-D3(BJ) single point of a molecule in our DFT code, with a search for lower electronic states, 2 runs (2 atoms): 14 to 19 s each on 8 vCPUs (AMD EPYC, Intel Xeon).", "rev-vdW-DF2 single point in our DFT code, with a search for lower electronic states, 2 runs (158 to 160 atoms): 224 to 512 s each on 16 vCPUs (AMD EPYC, Intel Xeon).", "RPBE single point in our DFT code, with a search for lower electronic states, 2 runs (158 to 160 atoms): 273 to 705 s each on 16 vCPUs (Intel Xeon).", "HSE06-D3(BJ) single point in our DFT code, with a search for lower electronic states, 2 runs (158 to 160 atoms): 39 to 42 s each on one H100.", "r²SCAN+rVV10 force constants by finite differences in our DFT code, 5 runs (158 to 160 atoms): 1,951 to 17,234 s each on 16 vCPUs (AMD EPYC, Intel Xeon, Intel Xeon 6975P-C).", "r²SCAN+rVV10 force constants by finite differences in our DFT code, 2 runs (2 atoms): 37 to 41 s each on 8 vCPUs (AMD EPYC, Intel Xeon).", "rev-vdW-DF2 single points on 3 structures in our DFT code, with a search for lower electronic states (160 atoms): 2,332 s on 16 vCPUs (Intel Xeon).", "RPBE single points on 3 structures in our DFT code, with a search for lower electronic states (160 atoms): 1,777 s on 16 vCPUs (AMD EPYC 9755).", "HSE06-D3(BJ) single points on 3 structures in our DFT code, with a search for lower electronic states (160 atoms): 115 s on one H100."]}